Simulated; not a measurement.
{"series": "Knocking atoms off bare Si(100), with buckled dimers (p(2×2)), then modified (added Cl: 12 in the cell, or 10.2 per nm²), along the normal", "what_changes": "the kicked atoms", "about": "These values are gathered from the members' own records, and the series may have further members that aren't given here. A pair of members is compared in the methods that have both. The methods disagree on it if two put it in opposite orders, each by more than any stated margin, and it's otherwise too close to tell if one is within that margin. Signs are counted likewise. A percentage is null where the mean size is within the margin. Agreement between methods doesn't show that they're right.", "quantities": [{"quantity": "the least kick that takes it off, in eV", "methods_and_checks": ["Molecular dynamics in r²SCAN in VASP, on few k-points, with each threshold found to within 3%. Where surfaces are compared, each has one site, chosen for its few bonds to the host, and beside a foreign atom if any is. It needn't be the easiest site. A group's atoms all get the same velocity, and the threshold for a recoil of just one of them could be quite different. A sample was searched again in other functionals. Three thresholds in r²SCAN were checked against electron-beam damage. A threshold's largest part is the energy to free an atom, which was checked by 24 elements' cohesive energies, without zero-point or spin–orbit terms. In r²SCAN those are a mean of 0.36 eV (6%) off, and the differences between elements 0.51 eV (25%), of which 94% have the right sign. The three thresholds meet the marks that were set beforehand, but those differences miss theirs, of 20%, so a comparison between elemental solids is rough."], "members": [{"member": "Cl from atom 80, with 1 bond to Si", "note": "Cl₃Si leaves. Its own record lists doubts.", "r²SCAN": 3.67}, {"member": "Si from atom 68, with 4 bonds to Cl and Si", "note": "SiCl₃ leaves. Its own record lists doubts.", "r²SCAN": 4.23}, {"member": "SiCl₃ from atom 68, with 1 bond to Si", "r²SCAN": 3.23}]}, {"quantity": "the frozen removal energy, in eV", "methods_and_checks": ["In VASP, on few k-points. The energy to take the kicked atoms far away with every atom frozen, theirs and the slab's, as single points on the r²SCAN structure. The slab and the free atoms are each neutral, and each the lowest that a few starting spins led to. The other methods start from r²SCAN's electronic states, and only rVV10 has long-range dispersion. Nothing relaxes, so it's more than a desorption energy. It can't be measured."], "members": [{"member": "Cl from atom 80, with 1 bond to Si", "note": "Its own record lists doubts.", "r²SCAN": 4.32, "r²SCAN+rVV10": 4.43, "PBEsol": 4.58, "RPBE": 3.96, "HSE06": 4.3}, {"member": "Si from atom 68, with 4 bonds to Cl and Si", "note": "Its own record lists doubts.", "r²SCAN": 12.82, "r²SCAN+rVV10": 12.95, "PBEsol": 12.89, "RPBE": 11.66, "HSE06": 13.1}, {"member": "SiCl₃ from atom 68, with 1 bond to Si", "r²SCAN": 2.59, "r²SCAN+rVV10": 2.94, "PBEsol": 2.67, "RPBE": 1.94, "HSE06": 2.49}], "agreement": {"margin": 0.1, "all methods": {"on_each_member's_sign": {"agree": 3, "disagree": 0}, "on_each_pair's_order": {"agree": 3, "disagree": 0}}, "r²SCAN+rVV10 against r²SCAN": {"on_each_member's_sign": {"agree": 3, "disagree": 0}, "on_each_pair's_order": {"agree": 3, "disagree": 0}, "mean_difference": 0.197, "mean_absolute_difference_as_percent_of_the_mean_size": 3.0, "mean_absolute_difference_in_changes_between_members_as_percent_of_their_mean_size": 2.3}, "PBEsol against r²SCAN": {"on_each_member's_sign": {"agree": 3, "disagree": 0}, "on_each_pair's_order": {"agree": 3, "disagree": 0}, "mean_difference": 0.137, "mean_absolute_difference_as_percent_of_the_mean_size": 2.1, "mean_absolute_difference_in_changes_between_members_as_percent_of_their_mean_size": 1.9}, "RPBE against r²SCAN": {"on_each_member's_sign": {"agree": 3, "disagree": 0}, "on_each_pair's_order": {"agree": 3, "disagree": 0}, "mean_difference": -0.723, "mean_absolute_difference_as_percent_of_the_mean_size": 11.0, "mean_absolute_difference_in_changes_between_members_as_percent_of_their_mean_size": 7.8}, "HSE06 against r²SCAN": {"on_each_member's_sign": {"agree": 3, "disagree": 0}, "on_each_pair's_order": {"agree": 3, "disagree": 0}, "mean_difference": 0.0533, "mean_absolute_difference_as_percent_of_the_mean_size": 2.0, "mean_absolute_difference_in_changes_between_members_as_percent_of_their_mean_size": 3.7}}}]}